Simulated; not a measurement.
{"formula": "KZrVO5", "space_group": "C2/c", "property": "orbital make-up of the electronic states", "method": {"name": "r²SCAN, with Löwdin's projections of the states", "program": "our DFT code", "known_error": "In our tests on 61 crystals, our DFT code and VASP agreed within 0.05 eV on a centre and 1 point on a share nine times in ten, but another choice of orbitals often changes a share by 10 to 60% of itself, and typically moves a centre by 0.1 eV, or by 0.3 for an early metal's d and 0.7 for a metal's p."}, "notes": ["Our DFT code projects the states on free atoms' orbitals, made orthogonal by Löwdin's method, and our own script averages over energy, so counts and shares are approximate.", "A shell's centre is the mean energy of the middle 80% of its filled states, over all its element's atoms, and its marks are the means around their 10% and 90% points. Its count includes its share of the bonds, so a formally empty shell has one too.", "What a shell has below the lowest energy that is counted, as in the 2s bands of N, O and F, is left out, so its count can be short.", "Energies are from the valence-band top, and states are counted down to −12 eV, or −17 for K 3p. A shell may have gaps between its marks, so its centre is a mean and needn't be a level. Weight in a distant band can pull a mark far out, and the centre too.", "The shares of the highest filled and the lowest empty state are means over any states that are degenerate with them. Those within 0.3 eV can differ, since a flatter band nearby can outweigh that state.", "The rest of the states lies in shells that aren't named, such as most elements' outer s, or in no orbital, as between the atoms. Most metals' empty p shells aren't projected on, so their neighbours' counts and shares take in part of that weight.", "The remaining notes are on the crystal's structure and ground state.", "In a chromate or an alkali metal's vanadate, the gap in r²SCAN can be too wide, as four were by 15 to 23% in our tests."], "structure": {"cell": {"a": 7.23, "b": 9.51, "c": 7.654, "beta": 114.67}, "sites": [["K", "4e", 0, 0.3297, 0.25], ["Zr", "4a", 0, 0, 0], ["V", "4e", 0, 0.6851, 0.25], ["O", "4e", 0, 0.062, 0.25], ["O", "8f", 0.0859, 0.2089, 0.6172], ["O", "8f", 0.1905, 0.4228, 0.8975]], "relaxed_in": "r²SCAN", "starting_structure": "a calculated one from the Alexandria database"}, "values": {"filled_shells": {"K 3p": {"electrons_per_atom": 6.0, "centre_eV": -11.14, "lower_mark_eV": -11.2, "upper_mark_eV": -11.1}, "Zr 4d": {"electrons_per_atom": 1.7, "centre_eV": -2.97, "lower_mark_eV": -4.3, "upper_mark_eV": -1.0}, "V 3d": {"electrons_per_atom": 2.9, "centre_eV": -3.67, "lower_mark_eV": -4.4, "upper_mark_eV": -2.5}, "O 2p": {"electrons_per_atom": 4.9, "centre_eV": -2.32, "lower_mark_eV": -4.0, "upper_mark_eV": -0.6}}, "shares_within_0.3_eV_of_the_valence_band_top_percent": {"O 2p": 93, "Zr 4d": 1, "V 3d": 1, "the rest": 5}, "shares_within_0.3_eV_of_the_conduction_band_bottom_percent": {"V 3d": 61, "Zr 4d": 19, "O 2p": 18, "the rest": 2}, "shares_of_the_highest_filled_state_percent": {"O 2p": 95, "the rest": 5}, "shares_of_the_lowest_empty_state_percent": {"V 3d": 61, "Zr 4d": 27, "O 2p": 10, "the rest": 1}}, "ground_state": {"method": "r²SCAN", "program": "our DFT code", "energy_above_hull_meV_per_atom": 28, "magnetic_order": "none"}, "notes_on_the_results": {"notes": ["The highest energy at which K 3p holds most of the states is −11.02 eV, and the next band begins 6.40 eV above that."]}, "run_times": {"this_property": ["Our DFT code, r²SCAN single point with density of states (16 atoms, 100 k-points, 800-point k-mesh for the density of states): 29 s on 16 vCPUs (Intel Xeon)."]}}